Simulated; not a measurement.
{"formula": "Bi2CuAlS5", "space_group": "Cmc2_1", "property": "spin–orbit splittings at the band edges", "method": {"name": "r²SCAN with spin–orbit coupling", "program": "dft", "known_error": "In our tests on 11 semiconductors with no atom heavier than tellurium, r²SCAN's split-off energies were typically 5% under the measured ones (in Carrier and Wei, arXiv:cond-mat/0403409), while its gaps are usually too narrow, and its spin splittings have had only one test against measurement (Sakano et al., arXiv:1205.3005)."}, "notes": ["The bands, and so the gap, were made self-consistent with spin–orbit coupling, with no atom moved.", "Coordinates of k are in the reciprocal axes of the conventional cell.", "The remaining notes are on the crystal's structure and ground state.", "The ground state's two gaps alone don't show whether spin–orbit coupling has inverted the bands.", "r²SCAN puts Cu's and Ag's filled d levels too high, so such a compound's gap is typically 0.6 to 1.1 eV too narrow, and can close.", "With spin–orbit coupling a gap in r²SCAN is usually too narrow, unless the bands are inverted, so it needn't be nearer the real one than the gap without."], "caution": "Some of these results are doubtful; see the notes after them.", "structure": {"cell": {"a": 3.793, "b": 17.783, "c": 11.771}, "sites": [["Bi", "4a", 0, 0.0989, 0], ["Bi", "4a", 0, 0.1507, 0.4251], ["Cu", "4a", 0, 0.4573, 0.1949], ["Al", "4a", 0, 0.2073, 0.7383], ["S", "4a", 0, 0.0747, 0.7778], ["S", "4a", 0, 0.2906, 0.1085], ["S", "4a", 0, 0.2928, 0.3853], ["S", "4a", 0, 0.344, 0.7633], ["S", "4a", 0, 0.4955, 0.0178]], "relaxed_in": "r²SCAN", "starting_structure": "a calculated one from the Alexandria database"}, "values": {"r²SCAN_gap_without_the_coupling_eV": 0.94, "r²SCAN_gap_with_the_coupling_eV": 0.49, "valence_top_at": "Γ", "conduction_bottom_at": "near k = (0.06, 1, 0)", "valence_spin_splitting_meV": 0, "valence_spin_splitting_coefficient_α_eV_Å": 0.08, "conduction_spin_splitting_meV": 420, "conduction_spin_splitting_coefficient_α_eV_Å": 2.5}, "ground_state": {"method": "r²SCAN", "program": "dft", "energy_above_hull_meV_per_atom": 100, "magnetic_order": "none"}, "notes_on_the_results": {"notes": ["In so narrow a gap the coupling may have inverted the bands, which this calculation doesn't check.", "r²SCAN's gap with the coupling, 0.49 eV, is well under HSE06's with spin–orbit coupling, 1.15, which can make the spin splittings many times too large.", "Without the coupling, neither edge is a threefold level that lies clear of the other bands, so no split-off energy is given.", "Spins at the valence edge: the band's two branches lie within 1 meV of each other. Near Γ they part by 2αk, with a linear coefficient α of 0.08 eV Å along [1 0 0] and next to nothing across it. The spins keep mostly to one axis, along [0 1 0]. Their component along it makes up 100% of their squared length, with each direction of k weighted by its splitting squared. Rashba's pattern makes up 52% of the spins' squared length, with the same weights.", "Spins at the conduction edge: the band's two branches lie 419 meV apart. The edge lies 0.092 Å⁻¹ from the zone-boundary point k = (0, 1, 0), where time reversal makes them meet, and 119 meV lower than the band there. Near that point they part by 2αk, with a linear coefficient α of 2.55 eV Å along [1 0 0], 0.49 along [0 1 0], and next to nothing at right angles to both. The spins keep mostly to one axis, along [0 1 0]. Their component along it makes up 96% of their squared length, with each direction of k weighted by its splitting squared. Rashba's pattern makes up 69% of the spins' squared length, with the same weights."]}, "run_times": {"this_property": ["r²SCAN+SOC single point with band energies (18 atoms, 81 k-points, with a search for the band edges over many further k-points): 87 s on 16 vCPUs (AMD EPYC)."]}}